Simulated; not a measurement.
{"formula": "KCdAsCl6", "space_group": "P312", "property": "refractive index and optical absorption", "method": {"name": "r²SCAN+rVV10 by independent particles, moved to HSE06's gap, without excitons, local fields, phonons or spin–orbit coupling", "program": "dft", "known_error": "In our tests on 54 crystals with direct gaps over 1.2 eV, it missed the refractive index measured below the gap by 3% on average, while Abbe numbers were about a quarter too high, and absorption near the edge was often only half the measured."}, "notes": ["The onsets rest on HSE06's gap, which is too narrow in such halides, and leave out excitons, which lower a real edge and so take back part of that error. In our tests on five, that gap lay from 1.5 eV under the measured edge of absorption to 0.3 above it.", "Coordinates of k are in the reciprocal axes of the conventional cell.", "The remaining notes are on the crystal's structure and ground state.", "The gap of a halide in r²SCAN+rVV10 is typically 25 to 35% too narrow, by our tests."], "caution": "Some of these results are doubtful; see the notes after them.", "structure": {"cell": {"a": 6.651, "c": 6.63}, "sites": [["K", "1a", 0, 0, 0], ["Cd", "1d", "1/3", "2/3", 0.5], ["As", "1f", "2/3", "1/3", 0.5], ["Cl", "6l", 0.3766, 0.0133, 0.2789]], "relaxed_in": "r²SCAN+rVV10", "starting_structure": "a calculated one from the Alexandria database"}, "values": {"refractive_index_at_long_wavelengths": 1.91, "electronic_permittivity": 3.67, "refractive_index_at_589_nm": 1.98, "refractive_index_at_589_nm_by_polarisation": {"across c": 1.99, "along c": 1.96}, "birefringence_at_long_wavelengths": 0.023, "birefringence_at_589_nm": 0.029, "abbe_number": 19, "onset_of_direct_absorption_at_1_per_μm_eV": 4.42, "onset_above_band_gap_eV": 0.03, "onset_of_direct_absorption_at_10_per_μm_eV": 4.51, "direct_absorption_at_589_nm_per_μm": 0, "efficiency_of_an_ideal_solar_cell_0.5_μm_thick_by_direct_absorption_percent": 0.0}, "ground_state": {"method": "r²SCAN+rVV10", "program": "dft", "energy_above_hull_meV_per_atom": 65, "magnetic_order": "none"}, "notes_on_the_results": {"notes": ["Every transition is moved up by 0.67 eV, which makes the least direct gap 4.42 eV, as in HSE06. The band gap in HSE06 is 4.40 eV, and without phonons nothing is absorbed between the two.", "The transition across r²SCAN+rVV10's least direct gap, at a point near k = (0.67, −0.33, 0.21), is allowed: its Kane energy 2|p|²/m is 1.15 eV, as a mean over polarisations (1.7 across c and 0.00 along c).", "The polarisations' onsets lie close together: their spread, from where one reaches 1 per μm to where all do, is 0.06 eV.", "Up to 11 eV, the mean ε₂, smoothed by 0.1 eV, has peaks of 8.4 at 4.9 eV, 8.5 at 6.6 eV, 1.6 at 8.3 eV and 3.7 at 9.8 eV.", "Spin–orbit coupling, which is left out, narrows the least direct gap by 0.10 eV, and may move the onsets by as much."]}, "run_times": {"this_property": ["HSE06 single point with band energies (9 atoms, 3×3×3 k-mesh, bands at 6 k-points): 37 s on 16 vCPUs (Intel Xeon).", "r²SCAN+rVV10 single point with independent-particle optics (9 atoms, 81 k-points, 89 bands, k·p interpolation between the k-points): 51 s on 4 vCPUs (Intel Xeon).", "r²SCAN+rVV10 single point with independent-particle optics (9 atoms, 81 k-points, 1 k-point for the optics, 23 empty bands): 32 s on 4 vCPUs (Intel Xeon).", "Together these used 15 vCPU-minutes."]}}